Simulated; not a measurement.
{"formula": "Ni2Pd5Au2", "space_group": "P-1", "property": "orbital make-up of the electronic states", "method": {"name": "r²SCAN, with Löwdin's projections of the states", "program": "our DFT code", "known_error": "In our tests on 61 crystals, our DFT code and VASP agreed within 0.05 eV on a centre and 1 point on a share nine times in ten, but another choice of orbitals often changes a share by 10 to 60% of itself, and typically moves a centre by 0.1 eV, or by 0.3 for an early metal's d and 0.7 for a metal's p."}, "notes": ["Our DFT code projects the states on free atoms' orbitals, made orthogonal by Löwdin's method, and our own script averages over energy, so counts and shares are approximate.", "A shell's centre is the mean energy of the middle 80% of its filled states, over all its element's atoms, and its marks are the means around their 10% and 90% points. Its count includes its share of the bonds, so a formally empty shell has one too.", "Energies are from the Fermi level, and states are counted down to −12 eV. A shell may have gaps between its marks, so its centre is a mean and needn't be a level. Weight in a distant band can pull a mark far out, and the centre too.", "Densities of states are of both spins, and are converged to about 5%, except beside narrow peaks and in dips. Those at the Fermi level are averaged over about 0.1 eV, so beside a steep edge they take in its tail.", "The rest of the states lies in shells that aren't named, such as most elements' outer s, or in no orbital, as between the atoms. Most metals' empty p shells aren't projected on, so their neighbours' counts and shares take in part of that weight.", "These states are calculated without spin–orbit coupling, which would split Au 5d.", "The remaining notes are on the crystal's structure and ground state.", "r²SCAN can give a metal moments that are too large, or that the real one lacks, and can choose the wrong order."], "values": {"filled_shells": {"Ni 3d": {"electrons_per_atom": 8.6, "centre_eV": -2.21, "lower_mark_eV": -4.1, "upper_mark_eV": -0.7}, "Pd 4d": {"electrons_per_atom": 9.4, "centre_eV": -2.56, "lower_mark_eV": -4.9, "upper_mark_eV": -0.7}, "Au 5d": {"electrons_per_atom": 9.7, "centre_eV": -4.31, "lower_mark_eV": -5.8, "upper_mark_eV": -1.6}}, "states_at_the_fermi_level_per_eV_per_atom": 0.65, "mean_states_per_eV_per_atom_in_ranges_from_the_fermi_level": {"−1.5 to 0 eV": 1.59, "−0.3 to 0 eV": 0.71, "0 to 0.3 eV": 0.65, "0 to 1.5 eV": 0.46}, "shares_at_the_fermi_level_percent": {"Pd 4d": 44, "Ni 3d": 33, "Au 5d": 6, "the rest": 17}, "states_at_the_fermi_level_per_eV_per_atom_of_its_element": {"Ni 3d": 0.96, "Pd 4d": 0.51, "Au 5d": 0.17}}, "structure": {"cell": {"a": 4.799, "b": 4.793, "c": 6.03, "alpha": 84.41, "beta": 76.86, "gamma": 80.33}, "sites": [["Ni", "2i", 0.1205, 0.2041, 0.5599], ["Pd", "1a", 0, 0, 0], ["Pd", "2i", 0.3071, 0.6642, 0.6529], ["Pd", "2i", 0.4531, 0.899, 0.2326], ["Au", "2i", 0.2254, 0.4501, 0.1267]], "relaxed_in": "r²SCAN", "starting_structure": "a calculated one from the Alexandria database"}, "ground_state": {"method": "r²SCAN", "program": "our DFT code", "energy_above_hull_meV_per_atom": 51, "magnetic_order": "ferromagnetic"}, "notes_on_the_results": {"notes": ["Within 1.5 eV of the Fermi level the density of states, per eV and atom and averaged over about 0.1 eV, is highest (2.15) at −1.05 eV. Within 1.5 eV of the Fermi level it is lowest (0.27) at the upper end of that range."]}, "run_times": {"this_property": ["Our DFT code, r²SCAN single point with density of states (9 atoms, 384 k-points, 2,156-point k-mesh for the density of states, spin-polarised): 2.9 min on 16 vCPUs (AMD EPYC)."]}}